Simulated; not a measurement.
{"material": "amorphous SiO₂/largely crystalline HfO₂ with an oxide layer of 50% Mo and 50% Ti", "family": "dipole layers between amorphous silica and largely crystalline hafnia", "design": {"dopant": "Mo", "codopant": "Ti", "share": 50}, "added_cations_1e14_per_cm2": {"Mo": 3.63, "Ti": 3.63}, "method": "Learned potentials made this structure. NEP89 quenched the two films, and PET-MAD relaxed them, and then, with every mass set to 25 u, melted the middle of the stack at 5000 K, held it at 3200 K for 4.5 ps, cooled it to 1400 K in 9 ps and then to 100 K, and relaxed it. r²SCAN at 500 eV (PAW, Γ point, dipole correction) then relaxed it for up to 12 steps, towards 0.12 eV/Å. Atoms tagged 0 stayed where the potentials put them, and those tagged 2 moved as one body. The undoped stacks' and crystalline oxides' values were calculated beforehand in the DFT code, with the same PAW files. A threshold shift is the vacuum step of a blank, which is the same stack with a layer of HfO₂, less this stack's.", "check_against_measurements": "This method missed its check: for six elements, differences between mean shifts were 0.32 V off, where 0.25 was allowed and predicting no change gives 0.44. That supports a large change's direction, and not its size. The other quantities are unchecked. No measured shift was compared for Mo. Measured with Ti alone, in other stacks: about +0.25 V for 1 nm of its oxide (Maeng et al., Applied Physics Letters 96, 082905, 2010).", "limits": "There is no silicon channel, gate metal or fixed charge, and the layer was put at the interface by hand. The potentials have no explicit long-range electrostatics. PET-MAD's energies favour large dipoles more than r²SCAN's do, so it probably exaggerates differences between layers. The slab's free faces can set its gap. The melt's height is fixed by an assumed volume for each oxide, which the added thickness mostly repeats.", "note": "This is one small glass. Its step scatters from glass to glass by 0.6 to 1.2 V, depending on the layer, so only the mean of many is a prediction. A state's shares are as the DFT code divides it among the atoms, and another division would give other shares.", "zero_of_the_shifts": "The blank only adds HfO₂ to HfO₂, which should shift nothing, yet its vacuum step lies 0.26 ± 0.05 V from that of the stack with no layer, for an unknown cause. So the zero of these shifts is unsure by about that much, and those from the blank were mostly more negative than the measured ones.", "threshold_shift_of_all_cells_V": {"mean": -0.268, "standard_error": 0.067, "cells": 127, "mean_from_the_stack_with_no_layer": -0.002}, "r2SCAN": {"vacuum_step_hafnia_less_silica_eV": -1.047, "slab_gap_eV": 2.533, "highest_filled_state_shares": {"Si": 0.0, "O": 0.95, "Hf": 0.05, "Mo": 0.0, "Ti": 0.0}, "lowest_empty_state_shares": {"Si": 0.0, "O": 0.3, "Hf": 0.01, "Mo": 0.37, "Ti": 0.32}, "threshold_shift_V": -1.045, "largest_force_left_eV_per_angstrom": 0.111, "dopants": {"Mo": {"effective_coordination_number": 3.86, "oxygen_bond_angstrom": 1.787, "share_of_its_oxygens_on_Si": 0.12, "share_of_its_oxygens_on_Hf": 0.35}, "Ti": {"effective_coordination_number": 4.46, "oxygen_bond_angstrom": 1.884, "share_of_its_oxygens_on_Si": 0.2, "share_of_its_oxygens_on_Hf": 0.4}}, "Si_O_Si_bridges": 45, "oxygens_on_one_Si": 6, "O_O_bonds": 0}, "structure_from_the_learned_potentials": {"cell_angstrom": [10.5, 10.5, 30.0], "elements": "Si O Si Si Si O O O O Si O O Si O O O O O Si O O Si O O Si Si O Si O Si O O O O Si O O Si O Si O O O Si Si O Si Si Si O Si O O O Si O O O O O O O O Si O O O O O Si O O O Hf Hf Hf Hf Hf Hf O Hf O Hf O O O O O Hf Hf O O O O Hf O O O Hf O O O O O Hf O O O O Hf Hf Hf Hf O O O O O O O O Hf O Hf O O O Hf O O O O Hf O O O O Hf O Hf O O Hf O O O O O O Mo O O O O O O O O Mo O Mo Ti O O O O Ti Mo O Ti O Ti", "tags": "1111011000111011111000110010011000100100011110010011110001100100001101111212212111112121222112222111121212112122121122111121122111221122222212221111111111111111111111111111", "positions_angstrom": [[8.71, 8.685, 12.131], [9.244, 10.179, 12.161], [6.008, 7.723, 11.813], [2.301, 7.306, 9.668], [8.864, 7.868, 6.532], [10.195, 2.024, 11.969], [1.662, 6.073, 10.533], [5.533, 2.681, 6.869], [7.373, 4.471, 6.229], [2.384, 2.802, 9.085], [2.631, 9.951, 12.865], [9.313, 3.989, 10.517], [5.145, 4.944, 11.882], [10.433, 10.126, 8.76], [4.318, 10.086, 10.626], [8.725, 1.15, 9.982], [8.924, 8.074, 10.634], [3.285, 1.783, 9.913], [7.83, 7.452, 9.575], [9.747, 3.645, 5.58], [7.304, 3.575, 8.673], [9.928, 2.061, 5.96], [6.068, 6.189, 12.323], [9.559, 7.934, 13.321], [4.35, 5.27, 8.989], [6.373, 3.944, 7.38], [2.369, 8.478, 10.765], [0.784, 9.171, 7.748], [3.167, 4.187, 8.87], [2.019, 5.438, 11.987], [1.114, 4.121, 12.11], [6.188, 0.344, 5.85], [8.029, 0.079, 7.696], [1.421, 7.861, 8.433], [0.148, 3.3, 11.119], [2.064, 2.247, 7.621], [4.922, 0.519, 8.203], [6.033, 2.02, 12.165], [10.311, 8.581, 6.611], [8.949, 4.845, 6.362], [3.718, 6.763, 9.068], [1.721, 1.542, 14.264], [7.161, 8.573, 12.57], [8.522, 4.512, 9.223], [4.62, 0.894, 9.769], [1.906, 10.106, 7.065], [2.13, 1.106, 6.488], [8.903, 1.144, 11.6], [5.07, 1.144, 6.703], [5.334, 5.141, 7.72], [3.452, 9.245, 11.679], [4.54, 8.204, 12.261], [5.766, 1.683, 10.586], [7.852, 5.869, 9.731], [7.746, 10.481, 6.09], [3.649, 1.097, 5.904], [9.071, 6.394, 5.857], [5.212, 4.886, 10.276], [5.75, 3.592, 12.472], [9.815, 1.931, 7.589], [0.899, 1.515, 5.489], [5.14, 1.212, 13.242], [9.45, 4.824, 7.919], [9.256, 0.728, 8.528], [8.181, 7.773, 8.017], [7.981, 8.925, 5.65], [3.571, 5.169, 12.248], [7.612, 1.726, 12.341], [8.751, 1.072, 5.373], [2.223, 10.498, 14.331], [6.376, 7.883, 10.204], [0.981, 2.935, 9.807], [1.754, 6.435, 20.947], [7.17, 9.25, 24.198], [8.904, 7.537, 18.939], [8.92, 6.666, 23.099], [5.418, 1.414, 23.097], [3.681, 4.95, 20.482], [5.418, 6.664, 23.1], [1.881, 3.879, 20.544], [5.612, 7.583, 19.143], [7.237, 3.34, 19.198], [8.968, 2.238, 19.352], [3.824, 2.921, 15.227], [1.917, 0.045, 24.568], [9.152, 1.081, 20.926], [0.173, 5.258, 22.62], [2.241, 7.223, 17.026], [0.169, 9.253, 24.199], [1.918, 6.664, 23.104], [0.165, 0.007, 22.615], [7.403, 1.093, 18.403], [1.876, 1.218, 20.865], [3.667, 0.002, 22.613], [0.169, 4.001, 24.201], [7.17, 2.527, 22.809], [1.916, 2.851, 24.624], [5.545, 6.3, 20.834], [0.18, 5.019, 20.5], [5.389, 3.853, 20.648], [3.711, 3.407, 18.934], [8.92, 8.102, 24.626], [9.368, 5.145, 13.457], [5.418, 0.043, 24.569], [7.212, 4.892, 20.554], [0.17, 7.783, 22.809], [0.079, 0.815, 18.799], [9.065, 3.793, 20.736], [8.917, 0.044, 24.573], [3.834, 10.257, 20.621], [8.92, 1.415, 23.098], [3.669, 9.25, 24.197], [0.319, 10.311, 20.569], [1.918, 8.104, 24.627], [3.617, 0.864, 18.907], [7.311, 6.023, 18.737], [7.171, 0.0, 22.613], [3.668, 7.777, 22.811], [5.006, 8.798, 20.544], [8.897, 6.366, 20.842], [7.011, 9.527, 16.214], [5.447, 2.306, 19.165], [0.168, 2.535, 22.806], [0.294, 10.065, 16.933], [10.4, 6.243, 15.774], [7.17, 7.777, 22.81], [8.916, 5.293, 24.57], [1.742, 7.648, 19.167], [10.338, 8.506, 19.933], [2.132, 9.141, 20.521], [5.419, 2.851, 24.623], [3.665, 5.25, 22.617], [1.989, 2.327, 19.103], [5.291, 1.249, 20.856], [7.166, 5.251, 22.615], [3.668, 2.528, 22.81], [5.417, 5.292, 24.573], [3.667, 3.999, 24.2], [8.92, 2.852, 24.626], [1.916, 1.416, 23.095], [0.314, 3.568, 15.712], [5.419, 8.102, 24.624], [7.169, 3.999, 24.198], [1.918, 5.294, 24.58], [0.228, 6.116, 18.708], [6.945, 5.581, 15.408], [9.181, 0.764, 16.38], [5.241, 6.158, 17.423], [9.746, 8.508, 17.371], [3.394, 5.931, 16.803], [1.453, 6.371, 13.232], [6.833, 1.712, 15.234], [2.247, 4.502, 16.976], [7.31, 8.58, 19.086], [5.197, 1.008, 16.987], [1.109, 9.663, 15.141], [8.693, 4.516, 17.153], [4.564, 8.894, 17.865], [6.85, 5.01, 16.987], [0.158, 3.431, 18.669], [10.287, 6.41, 14.028], [0.004, 4.64, 17.081], [3.745, 5.99, 15.159], [5.875, 3.585, 17.019], [1.921, 1.608, 17.047], [3.601, 0.01, 15.293], [3.678, 10.265, 17.308], [7.389, 0.625, 16.575], [3.458, 6.435, 19.09], [1.988, 2.719, 15.632], [1.971, 9.486, 17.927], [4.908, 1.536, 15.088]]}, "structure_after_r2SCAN": {"cell_angstrom": [10.5, 10.5, 30.0], "elements": "Si O Si Si Si O O O O Si O O Si O O O O O Si O O Si O O Si Si O Si O Si O O O O Si O O Si O Si O O O Si Si O Si Si Si O Si O O O Si O O O O O O O O Si O O O O O Si O O O Hf Hf Hf Hf Hf Hf O Hf O Hf O O O O O Hf Hf O O O O Hf O O O Hf O O O O O Hf O O O O Hf Hf Hf Hf O O O O O O O O Hf O Hf O O O Hf O O O O Hf O O O O Hf O Hf O O Hf O O O O O O Mo O O O O O O O O Mo O Mo Ti O O O O Ti Mo O Ti O Ti", "tags": "1111011000111011111000110010011000100100011110010011110001100100001101111212212111112121222112222111121212112122121122111121122111221122222212221111111111111111111111111111", "positions_angstrom": [[8.719, 8.714, 12.122], [9.245, 10.214, 12.178], [6.021, 7.76, 11.807], [2.349, 7.396, 9.665], [8.864, 7.868, 6.532], [10.279, 2.038, 11.958], [1.713, 6.255, 10.639], [5.533, 2.681, 6.869], [7.373, 4.471, 6.229], [2.384, 2.802, 9.085], [2.752, 10.144, 12.73], [9.32, 4.001, 10.52], [5.158, 4.997, 11.897], [10.433, 10.126, 8.76], [4.573, 10.164, 10.655], [8.761, 1.164, 9.977], [8.918, 8.115, 10.619], [3.27, 1.75, 9.903], [7.832, 7.461, 9.574], [9.747, 3.645, 5.58], [7.304, 3.575, 8.673], [9.928, 2.061, 5.96], [6.085, 6.235, 12.336], [9.59, 7.914, 13.258], [4.35, 5.27, 8.989], [6.373, 3.944, 7.38], [2.498, 8.688, 10.604], [0.784, 9.171, 7.748], [3.167, 4.187, 8.87], [2.045, 5.521, 12.043], [1.122, 4.214, 12.071], [6.188, 0.344, 5.85], [8.029, 0.079, 7.696], [1.421, 7.861, 8.433], [0.172, 3.343, 11.117], [2.064, 2.247, 7.621], [4.922, 0.519, 8.203], [6.12, 2.124, 12.04], [10.311, 8.581, 6.611], [8.949, 4.845, 6.362], [3.718, 6.763, 9.068], [2.112, 1.884, 14.052], [7.169, 8.618, 12.562], [8.521, 4.518, 9.224], [4.672, 0.967, 9.747], [1.906, 10.106, 7.065], [2.13, 1.106, 6.488], [8.974, 1.179, 11.586], [5.07, 1.144, 6.703], [5.334, 5.141, 7.72], [3.567, 9.36, 11.602], [4.534, 8.225, 12.218], [5.794, 1.877, 10.462], [7.864, 5.878, 9.74], [7.746, 10.481, 6.09], [3.649, 1.097, 5.904], [9.071, 6.394, 5.857], [5.2, 4.928, 10.293], [5.797, 3.652, 12.467], [9.815, 1.931, 7.589], [0.899, 1.515, 5.489], [5.29, 1.216, 13.084], [9.45, 4.824, 7.919], [9.256, 0.728, 8.528], [8.181, 7.773, 8.017], [7.981, 8.925, 5.65], [3.588, 5.18, 12.302], [7.69, 1.861, 12.229], [8.751, 1.072, 5.373], [2.45, 10.798, 14.173], [6.377, 7.889, 10.197], [0.989, 2.972, 9.802], [2.147, 6.705, 20.77], [7.608, 9.508, 24.028], [9.319, 7.818, 18.759], [9.358, 6.924, 22.929], [5.856, 1.672, 22.927], [4.15, 5.182, 20.33], [5.856, 6.921, 22.93], [2.328, 4.141, 20.364], [6.017, 7.78, 18.889], [7.652, 3.682, 19.004], [9.373, 2.481, 19.095], [4.26, 3.095, 15.142], [2.355, 0.303, 24.398], [9.565, 1.362, 20.709], [0.611, 5.515, 22.45], [2.516, 7.334, 16.919], [0.608, 9.51, 24.029], [2.356, 6.922, 22.934], [0.604, 0.264, 22.445], [7.628, 1.372, 18.313], [2.35, 1.476, 20.687], [4.105, 0.26, 22.443], [0.608, 4.258, 24.031], [7.608, 2.785, 22.639], [2.355, 3.109, 24.454], [5.984, 6.561, 20.62], [0.608, 5.247, 20.345], [5.865, 4.093, 20.574], [4.192, 3.63, 18.839], [9.358, 8.359, 24.456], [9.439, 5.148, 13.563], [5.856, 0.3, 24.399], [7.684, 5.184, 20.397], [0.608, 8.041, 22.639], [0.597, 1.102, 18.688], [9.492, 4.023, 20.518], [9.355, 0.301, 24.403], [4.202, 10.563, 20.433], [9.358, 1.673, 22.928], [4.108, 9.508, 24.027], [0.736, 10.569, 20.422], [2.357, 8.362, 24.457], [4.103, 1.062, 18.632], [7.842, 6.233, 18.516], [7.609, 0.258, 22.443], [4.106, 8.034, 22.641], [5.246, 9.035, 20.142], [9.327, 6.614, 20.691], [7.722, 9.747, 16.092], [5.916, 2.57, 19.107], [0.607, 2.792, 22.636], [0.664, 10.476, 16.828], [10.362, 6.527, 15.852], [7.608, 8.035, 22.64], [9.354, 5.55, 24.4], [2.11, 7.894, 19.01], [10.719, 8.759, 19.823], [2.516, 9.428, 20.285], [5.857, 3.108, 24.453], [4.103, 5.508, 22.447], [2.433, 2.597, 18.909], [5.704, 1.472, 20.738], [7.605, 5.509, 22.445], [4.106, 2.785, 22.64], [5.855, 5.55, 24.403], [4.106, 4.257, 24.03], [9.359, 3.109, 24.456], [2.354, 1.674, 22.925], [0.891, 4.153, 15.403], [5.857, 8.36, 24.454], [7.607, 4.256, 24.028], [2.357, 5.552, 24.41], [0.577, 6.338, 18.539], [7.398, 5.696, 15.436], [9.53, 1.294, 16.553], [5.646, 6.06, 17.462], [10.176, 8.894, 17.293], [3.78, 6.105, 16.79], [1.505, 6.418, 13.317], [7.197, 1.784, 14.959], [2.703, 4.644, 16.988], [7.689, 8.802, 18.92], [5.65, 0.925, 16.645], [1.25, 10.091, 14.966], [9.152, 4.432, 17.022], [4.973, 8.828, 17.382], [7.298, 5.008, 16.965], [0.615, 3.676, 18.518], [10.323, 6.454, 14.088], [0.399, 4.903, 16.966], [4.206, 6.168, 15.162], [6.339, 3.556, 16.87], [2.19, 1.929, 16.837], [3.817, 0.188, 15.135], [4.104, 10.304, 17.075], [7.741, 0.887, 16.444], [3.838, 6.681, 18.937], [2.414, 3.034, 15.438], [2.397, 9.714, 17.668], [5.264, 1.645, 14.906]]}, "run_times": ["melt and quench of 2 cells with the learned potential PET-MAD, 64 runs (172 atoms): 2,129 to 6,232 s each on 4 vCPUs (AMD EPYC, Intel Xeon).", "r²SCAN relaxation, 128 runs (172 atoms): 163 to 1,168 s each on 16 vCPUs (AMD EPYC, Intel Xeon).", "HSE06 single point, 4 runs (172 atoms): 788 to 1,011 s each on 16 vCPUs (AMD EPYC)."]}